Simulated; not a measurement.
{"formula": "Pd5Zn4Al", "space_group": "P4/mmm", "property": "relaxed structure and formation energy", "method": {"name": "r²SCAN", "program": "dft", "known_error": "On alloys and other crystals with few anions or none in our tests, it missed measured formation enthalpies by 0.05 eV per atom and volumes by 1.5% on average. Its competing phases and elements may have used any of our builds. Put on one zero, their energies agreed within 0.13 meV per atom in nine of ten, but about one magnetic run in fifty ended in another state."}, "notes": ["A learned potential took the relaxation's first steps, and DFT finished it. No distortion of lower symmetry was looked for, except any that an order of spins or orbitals brings, so the crystal may be unstable against one.", "The hull is built from a list of measured and predicted phases of these elements, in the same method. Most of those were relaxed by a learned potential and then loosely by DFT, which in a few left the potential's cell as it was.", "In our tests the cohesive energies of 22 transition metals missed by 0.4 eV per atom on average, and a compound carries its elements' errors in proportion.", "The states at the Fermi level are averaged over about 0.1 eV.", "A label such as Pd1 counts that element's sites, in the structure's order.", "The formation energy is relative to fcc Pd (ferromagnetic in r²SCAN, unlike the real metal; the moments lower that metal by about 10 meV per Pd atom), hcp Zn and fcc Al."], "values": {"formation_energy_eV_per_atom": -0.656, "energy_above_hull_meV_per_atom": 6, "cohesive_energy_eV_per_atom": 3.65, "band_gap_eV": 0.0, "states_at_fermi_level_per_eV_per_atom": 0.27, "unenhanced_sommerfeld_coefficient_mJ_per_K2_per_mol_of_atoms": 0.64, "density_g_per_cm3": 9.74, "volume_Å3_per_atom": 13.99, "magnetic_order": "none", "dimensions_of_bonding": 3, "is_polar": false, "nearest_neighbours_Å": {"Pd–Al": 2.6, "Pd–Zn": 2.64}, "neighbours": {"Pd1": "8 Zn at 2.64 Å and 4 Pd at 2.91 Å", "Pd2": "8 Zn at 2.64 Å and 4 Pd at 2.91 Å", "Pd3": "4 Al at 2.60 Å, 4 Zn at 2.68 Å and 4 Pd at 2.91 Å", "Zn1": "8 Pd at 2.64 Å and 4 Zn at 2.91 Å", "Zn2": "8 Pd (4 at 2.64 and 4 at 2.68 Å) and 4 Zn at 2.91 Å", "Al": "8 Pd at 2.60 Å and 4 Al at 2.91 Å"}, "shortest_distances_of_other_pairs_Å": {"Zn–Al": 3.31}, "lowest_mixture_of_other_formulas": [{"formula": "PdZn", "space_group": "P4/mmm", "share_of_atoms": 0.8, "formation_energy_eV_per_atom": -0.596, "structure_is_from": "the Materials Project"}, {"formula": "PdAl", "space_group": "P2_13", "share_of_atoms": 0.2, "formation_energy_eV_per_atom": -0.926, "structure_is_from": "the Materials Project"}], "energy_above_that_mixture_meV_per_atom": 6}, "structure": {"cell": {"a": 2.908, "c": 16.546}, "sites": [["Pd", "1a", 0, 0, 0], ["Pd", "2g", 0, 0, 0.2001], ["Pd", "2g", 0, 0, 0.4036], ["Zn", "2h", 0.5, 0.5, 0.1], ["Zn", "2h", 0.5, 0.5, 0.2998], ["Al", "1d", 0.5, 0.5, 0.5]], "relaxed_in": "r²SCAN", "before_relaxation": {"source": "a calculated one from the Alexandria database", "space_group": "P4/mmm", "cell": {"a": 3.08, "c": 15.225}, "sites": [["Pd", "1a", 0, 0, 0], ["Pd", "2g", 0, 0, 0.1997], ["Pd", "2g", 0, 0, 0.4033], ["Zn", "2h", 0.5, 0.5, 0.0993], ["Zn", "2h", 0.5, 0.5, 0.2985], ["Al", "1d", 0.5, 0.5, 0.5]]}}, "notes_on_the_results": {"notes": ["Another structure of this formula, one from Alexandria in space group P4/mmm too, with much the same sites, lies 6 meV per atom above the crystal.", "No lower state came from starting with parallel spins."]}, "run_times": {"relaxation_and_ground_state": ["The learned potential PET-MAD, first guess at the structure, which DFT may not use (10 atoms): 12 s on 4 vCPUs (AMD EPYC).", "r²SCAN single point, 5 runs (10 atoms): from 8 s (64 k-points, spin-polarised) to 18 s (288 k-points, spin-polarised, light settings) on 4 vCPUs (AMD EPYC), summing to 68 s.", "r²SCAN relaxation (10 atoms, 288 k-points, 9 steps): 30 s on 4 vCPUs (AMD EPYC).", "r²SCAN relaxation (10 atoms, 324 k-points, 6 steps): 7 s on 16 vCPUs (AMD EPYC).", "r²SCAN single point with band energies (10 atoms, 392 k-points, bands at 175 k-points): 11 s on 16 vCPUs (AMD EPYC).", "Together these used 12 vCPU-minutes."]}}